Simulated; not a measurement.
{"formula": "In2GaNpCl6", "space_group": "R3", "property": "band gap", "method": {"name": "HSE06, without phonons or spin–orbit coupling", "program": "dft", "known_error": "We have no test on such magnets, and in our tests on four magnetic dioxides of actinides HSE06 missed the measured gap by 0.3 eV on average."}, "notes": ["The least direct gap is taken within one spin.", "HSE06's band edges were sought on its k-mesh, at points where the ground state's bands lie at or near their edges, and where its own levels pointed to a narrower gap. So a place that symmetry doesn't fix is usually taken from those bands, and is only rough.", "Spin–orbit coupling, which is left out, splits a partly filled f shell, and may change this gap markedly.", "Coordinates of k are in the reciprocal axes of the conventional cell.", "The remaining notes are on the crystal's structure and ground state.", "A partly filled 5f shell has several states in r²SCAN, and a calculation can end in one that is up to 0.1 eV per atom above the lowest, with another gap and another ranking of the magnetic orders.", "The ground state's moments on neptunium are the spins alone, without the orbital moments that spin–orbit coupling brings. The real moments on neptunium, and their order, may be quite different, or they may vanish.", "r²SCAN puts the filled 5f levels of neptunium too high and the empty ones too low, so the real gap may be much wider than r²SCAN's, as it was by 1.5 to 2 eV in our tests of three dioxides.", "r²SCAN+rVV10 can choose the wrong magnetic order, or give one to a crystal that really has none."], "caution": "The crystal's structure or ground state is in some doubt; see the notes after the results.", "values": {"band_gap_eV": 3.19, "gap_type": "indirect", "valence_top_at": "zone-boundary point k = (0, 0, 1.5)", "conduction_bottom_at": "zone-boundary point k = (0, 0.5, 1)", "least_direct_gap_eV": 3.28, "least_direct_gap_at": "near k = (0.33, 0, 1.33)", "band_gap_with_spin_orbit_eV": null}, "structure": {"cell": {"a": 7.898, "c": 16.393}, "sites": [["In", "3a", 0, 0, 0], ["In", "3a", 0, 0, 0.4813], ["Ga", "3a", 0, 0, 0.2524], ["Np", "3a", 0, 0, 0.7299], ["Cl", "9b", -0.0142, 0.405, 0.4674], ["Cl", "9b", 0.0853, 0.6818, 0.2827]], "relaxed_in": "r²SCAN+rVV10", "starting_structure": "a calculated one from the Alexandria database"}, "ground_state": {"method": "r²SCAN+rVV10", "program": "dft", "energy_above_hull_meV_per_atom": 124, "band_gap_eV": 1.83, "band_gap_with_spin_orbit_eV": 1.73, "magnetic_order": "ferromagnetic", "kind_of_order_is_decided_in_this_method": false}, "notes_on_the_results": {"notes": ["Both edges belong to the majority spin.", "HSE06 with spin–orbit coupling isn't set up here for magnets. The change that the coupling makes in r²SCAN+rVV10 would leave a gap of 3.09 eV, but what it does to this partly filled shell there needn't hold in HSE06.", "The remaining notes are on the crystal's structure and ground state.", "The crystal's relaxation moved far from the starting structure.", "The magnetic order is undecided, since the lowest states are too close to rank with confidence. The spins lie 7.1 Å or more apart and hardly couple, so they would be paramagnetic at all but the lowest temperatures."]}, "run_times": {"this_property": ["HSE06 single point with band energies, 3 runs (10 atoms, 3×3×3 k-mesh, spin-polarised): from 3.0 min (bands at 2 k-points) to 4.8 min (bands at 5 k-points) on 16 vCPUs (Intel Xeon), summing to 12 min.", "PBEsol+U single point, 3 runs (10 atoms, 2×2×2 k-mesh, spin-polarised): 9 to 63 s each on 4 vCPUs (Intel Xeon), summing to 97 s.", "PBEsol+U search for the lowest filling of the orbitals (10 atoms, 2×2×2 k-mesh, spin-polarised, light settings): 73 s on 4 vCPUs (Intel Xeon).", "Together these used 3.4 vCPU-hours."]}}